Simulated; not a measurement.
{"formula": "Th3N4", "space_group": "R-3m", "property": "relaxed structure and ground state", "method": {"name": "OFR2", "program": "VASP 6.6.1", "in_general": "The crystal is relaxed with density functional theory in VASP, a plane-wave PAW code, using OFR2, a meta-GGA functional that takes the density's Laplacian in place of the orbitals' kinetic energy, with spin. DFT starts from a learned potential's guess (PET-MAD or PET-OMat) where that lies near the starting structure, and from the starting structure too where the guess goes far. A few collinear magnetic orders are tried wherever a moment survives, and the relaxation keeps the starting symmetry unless such an order lowers it. All this is at 0 K, for perfectly ordered crystals, without zero-point energy, spin–orbit coupling, a Hubbard U or long-range dispersion forces. VASP gives the energies, forces and stresses, and our own optimiser moves the atoms and the cell, with the stress corrected for the finite cutoff. In our tests 14 of 17 magnets with up to four atoms gave a result, for 4 to 38 core-hours each, and most larger ones hadn't after three hours on 16 CPUs. Its stress missed its energy's slope by enough to move the volumes of elemental H, Mn and Fe by 4 to 5%, and its forces on Zr were noisy by up to 0.08 eV/Å. Two elements that it doesn't take here converged in it to energies that seem too low by over 0.1 eV per atom, and a compound could do the same.", "caveats": ["In our tests this functional took one or more elements, which it isn't run on, to energies that seem too low by over 0.1 eV per atom. A compound could do the same."]}, "notes": ["Thorium has no stable isotope, so this crystal is radioactive."], "structure": {"cell": {"a": 3.857, "c": 27.12}, "sites": [["Th", "3a", 0, 0, 0], ["Th", "6c", 0, 0, 0.2222], ["N", "6c", 0, 0, 0.1324], ["N", "6c", 0, 0, 0.3771]], "relaxed_in": "OFR2", "starting_structure": "a measured one from the Crystallography Open Database", "before_relaxation": {"space_group": "R-3m", "cell": {"a": 3.875, "c": 27.39}, "sites": [["Th", "3a", 0, 0, 0], ["Th", "6c", 0, 0, 0.2221], ["N", "6c", 0, 0, 0.132], ["N", "6c", 0, 0, 0.3766]]}}, "values": {"volume_Å3_per_atom": 16.64, "density_g_per_cm3": 10.72, "formation_energy_eV_per_atom": -1.785, "band_gap_eV": 1.49, "least_direct_gap_eV": 1.94, "magnetic_order": "none"}, "measured": ["Measured at an unlisted temperature: a = 3.875 Å and c = 27.390 Å (Bowman and Arnold, Acta Crystallographica B 27, 243, 1971; COD 2107066). The relaxed volume is 1.9% smaller. In the measured cell, the relaxed fractional coordinates put every atom within 0.02 Å of its measured place."], "notes_on_the_results": {"notes": ["Relaxed Th₃N₄: space group R-3m, 7 atoms in the primitive cell, 16.64 Å³ per atom, 10.72 g/cm³", "Neighbours: Th1 has 6 N at 2.52 Å and 12 Th (6 at 3.75 and 6 at 3.86 Å) [ThN₆ octahedron, angles 80 to 100°]. Th2 has 7 N (3 at 2.30, 1 at 2.44 and 3 at 2.88 Å) and 12 Th (6 at 3.75 and 6 at 3.86 Å). N1 has 4 Th (3 at 2.30 and 1 at 2.44 Å). N2 has 6 Th (3 at 2.52 and 3 at 2.88 Å).", "Formation energy: −1.785 eV per atom, from fcc Th (space group Fm-3m) and N₂ molecules.", "Magnetism: no moments survive from a start with parallel spins.", "Band gap (OFR2): 1.49 eV, indirect, from a point near k = (0.34, 0.34, 0) to the zone-boundary point k = (0, 0.5, 1). The least direct gap is 1.94 eV, at a point near k = (0.27, 0.36, 1). Here k is in the reciprocal axes of the conventional cell."]}, "run_times": {"this_calculation": ["VASP, OFR2 single point, 2 runs (7 atoms): 87 s (49 k-points, spin-polarised, light settings) and 3.4 min (242 k-points) on 4 vCPUs (AMD EPYC).", "The learned potential PET-OMat, finite-difference Hessian to precondition DFT's relaxation (7 atoms): 6 s on 4 vCPUs (Intel Xeon).", "VASP, OFR2 relaxation (7 atoms, 49 k-points, 4 steps): 3.1 min on 4 vCPUs (AMD EPYC).", "VASP, OFR2 single point with band energies (7 atoms, 100 k-points, bands at 112 k-points): 5.2 min on 4 vCPUs (AMD EPYC).", "Together these used 53 vCPU-minutes."]}}